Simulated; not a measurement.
{"formula": "Sr2SnGeTe4", "space_group": "P2/m", "property": "electric field gradients and quadrupole couplings", "method": {"name": "r²SCAN+rVV10", "program": "dft", "known_error": "In our tests on 74 crystals, 83 quadrupole couplings of various elements lay typically 10% from the measured ones, and within 25% four times in five, though small ones can be far off."}, "notes": ["The gradients are for atoms at rest. Vzz is the tensor's principal value of largest size. A coupling is the size of eQVzz/h, for the isotope's tabulated quadrupole moment Q (Stone, IAEA, INDC(NDS)-0833, 2021). A site's number counts its element's sites in the structure's order.", "Spin–orbit coupling is left out, which can move the gradients at and beside Sn and Te. In our tests it moved some heavy elements' by next to nothing, and Bi's in Bi₂Se₃ by over half.", "The remaining notes are on the crystal's structure and ground state.", "The gap in r²SCAN+rVV10 is typically 20 to 30% too narrow, by our tests.", "With spin–orbit coupling a gap in r²SCAN+rVV10 is usually too narrow, so it needn't be nearer the real one than the gap without."], "structure": {"cell": {"a": 7.858, "b": 4.532, "c": 7.94, "beta": 109.21}, "sites": [["Sr", "1a", 0, 0, 0], ["Sr", "1e", 0.5, 0.5, 0], ["Sn", "1f", 0, 0.5, 0.5], ["Ge", "1g", 0.5, 0, 0.5], ["Te", "2m", 0.2525, 0, 0.7331], ["Te", "2n", 0.2655, 0.5, 0.2727]], "relaxed_in": "r²SCAN+rVV10", "starting_structure": "a calculated one from the Alexandria database"}, "values": {"sites": {"Sr1": {"Vzz_1e21_V_per_m2": -0.76, "asymmetry": 0.56, "isotope": "87Sr", "quadrupole_coupling_size_MHz": 5.57, "highest_NQR_line_MHz": 0.905}, "Sr2": {"Vzz_1e21_V_per_m2": -1.13, "asymmetry": 0.45, "isotope": "87Sr", "quadrupole_coupling_size_MHz": 8.33, "highest_NQR_line_MHz": 1.37}, "Sn": {"Vzz_1e21_V_per_m2": 1.5, "asymmetry": 0.02}, "Ge": {"Vzz_1e21_V_per_m2": 1.01, "asymmetry": 0.12, "Vzz_axis": "at 51° to its shortest bond (to Te)", "isotope": "73Ge", "quadrupole_coupling_size_MHz": 4.81, "highest_NQR_line_MHz": 0.801}, "Te1": {"Vzz_1e21_V_per_m2": 4.68, "asymmetry": 0.26}, "Te2": {"Vzz_1e21_V_per_m2": -4.75, "asymmetry": 0.37}}}, "ground_state": {"method": "r²SCAN+rVV10", "program": "dft", "energy_above_hull_meV_per_atom": 102, "magnetic_order": "none"}, "notes_on_the_results": {"notes": ["By Löwdin's projections, Ge's p orbital along the axis of Vzz holds 0.62 electrons, and the two across it 0.64 each on average. These counts move charge from anions to cations, so they compare only between sites with like neighbours, and to about 0.03 electron. In our tests an imbalance of under 0.2 electron followed the gradient poorly."]}, "run_times": {"this_property": ["r²SCAN+rVV10 single point with electric field gradients (8 atoms, 128 k-points): 30 s on 4 vCPUs (Intel Xeon).", "r²SCAN+rVV10 single point (8 atoms, 128 k-points): 63 s on 4 vCPUs (Intel Xeon).", "Together these used 6.2 vCPU-minutes."]}}